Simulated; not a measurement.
{"formula": "CrB4", "space_group": "Pnnm", "property": "dilute substitutional solute", "of": {"solute": "O", "on_the_site_of": "B"}, "method": {"name": "r²SCAN supercell, relaxed in a fixed cell and corrected for its strain", "program": "dft", "known_error": "In pure non-magnetic metals, plain r²SCAN missed 22 measured heats of solution by 0.13 eV on average and up to 0.5, 32 changes of volume by 0.6 Å³ and up to 3.8, with transition metals' the worst, and 18 bindings with a vacancy by 0.07 eV and up to 0.2, and all three heats at saturation were 0.3 to 0.7 eV too high; no compound was checked."}, "notes": ["One atom of O took the place of one of B in a supercell of 80 atoms that repeats every 9.2 Å, and the atoms were relaxed in the fixed cell. Each of two unlike sites was calculated.", "An element's sites are numbered in the order in which the structure lists them."], "structure": {"cell": {"a": 4.705, "b": 5.445, "c": 2.846}, "sites": [["Cr", "2a", 0, 0, 0], ["B", "4g", 0.1632, 0.3684, 0], ["B", "4g", 0.2257, 0.6804, 0]], "relaxed_in": "r²SCAN", "starting_structure": "a calculated one from the Materials Project"}, "values": {"replaces": "B", "site": ["B", "4g", 0.2257, 0.6804, 0], "heat_of_solution_from_its_element_eV": 1.17, "chemical_potential_of_the_replaced_atom_for_that_heat_from_its_element_eV": -0.15, "heat_of_solution_at_saturation_eV": 5.52, "change_of_volume_Å3_per_solute_atom": 4.0}, "ground_state": {"method": "r²SCAN", "program": "dft", "energy_above_hull_meV_per_atom": 0, "magnetic_order": "none"}, "notes_on_the_results": {"notes": ["Its heat of solution on B2 is 1.17 eV, counted from O₂ molecules. That is for the growth of the host that favours the solute most, with a chemical potential, counted from the element at 0 K, of −0.15 eV for B, in equilibrium with solid CrB₂ from the Materials Project. The heat would be 1.94 eV on B1. At saturation the heat on B2 is 5.52 eV, with chemical potentials, counted from the elements at 0 K, of −4.36 eV for O and −0.15 eV for B, in equilibrium with solid CrB₂ from the Materials Project and solid B₆O from the Materials Project. The higher the heat at saturation, the less dissolves there. The other elements' sites weren't calculated, and may be cheaper.", "With the O on B2, relaxing moves the nearest atoms: 4 B by 0.08 Å outwards on average; 1 Cr by 0.11 Å outwards. The O ends 0.75 Å off the site, and as nearest neighbours has 2 B at 1.47 Å. By the cell's stress and the host's bulk modulus, each atom of O would swell the crystal by 4.0 Å³, or 54% of a mean atom's volume. For the fixed cell's strain, 0.02 eV has been taken off its energy there. The O itself has next to no moment. The cell has a net moment of 1.99 μB. The host's largest moments, up to 0.57 μB, are on 2 Cr at 2.2 Å from the solute's site. The heat is that of this magnetic state, though a real metal may screen such moments, and the functional may overstate them.", "On B1 the O would change the volume by +4.4 Å³, ends 0.50 Å off the site, and has 3 B at 1.62 Å and 1 Cr at 1.85 Å.", "No site between the atoms was calculated. Each cell was relaxed again after the O had been pushed 0.3 Å off its place, so that no symmetry could hold it. That gained no more than 0.02 eV. A lower form may still have been missed. Zero-point motion and the entropy of vibrations are left out."]}, "run_times": {"this_property": ["Choice of a supercell: 1 s on 16 vCPUs (Intel Xeon).", "r²SCAN single point, 7 runs: from 7 s (10 atoms, 2,048 k-points) to 6.5 min (80 atoms, 256 k-points, spin-polarised) on 16 vCPUs (AMD EPYC), summing to 13 min.", "r²SCAN relaxation in a fixed cell, 7 runs (80 atoms, 3×3×3 k-mesh): from 28 s (5 steps) to 3.1 min (spin-polarised, 7 steps) on 16 vCPUs (AMD EPYC), summing to 10 min.", "Together these used 6.1 vCPU-hours.", "Its runs, timed or not, include those on the perfect crystal, but not any shared ones behind its elements' energies and its competing phases."]}}